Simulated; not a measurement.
{"formula": "La2NiRh2", "space_group": "Cmce", "property": "surface energy and work function", "of": {"face": "(0 0 1)", "terminations": ["half a plane of La, with Ni at 0.76 Å beneath it as cut", "half a plane of La, with 2 Rh at 1.14 Å beneath it as cut"]}, "method": {"name": "r²SCAN on a slab", "program": "dft", "known_error": "In our r²SCAN tests, work functions were 0.2 eV too low on average and up to 0.7 (37 faces of 16 crystals), and five elements' mean surface energies within 21% of measurement; compounds' are untested."}, "notes": ["The slab has no spin, so any moment that Ni would take up at the face is left out.", "The surface stress is rough: in our test on one face of a metal, it went from 0.8 to 1.9 N/m with the mesh and the thickness.", "The cut leaves half of one plane on each side, and a face that ends in a whole plane can have very different values.", "The cut breaks 18.4 La–Rh (2.94 to 3.08 Å), 11.0 La–Ni (3.31 to 3.39 Å), 9.2 La–La (3.36 to 3.68 Å) and 7.4 Ni–Rh (2.55 Å) bonds per nm², for the two new faces together.", "The slab's two sides differ, so its energy and stress are their means, and any pair of numbers is in the order of the terminations.", "The slab is bare and stoichiometric. A learned potential (PET-OMat) chose its cut and starting positions, from which r²SCAN relaxed it, with its middle held. A reconstruction may have been missed, and no other thickness was tried."], "caution": "Some of these results are doubtful; see the notes after them.", "values": {"mean_surface_energy_J_per_m2": 1.27, "work_function_eV": [2.86, 3.02], "mean_tensile_surface_stress_averaged_over_directions_N_per_m": 1.6, "outer_atoms_move_out_from_slab_middle_A": [{"La": -0.23}, {"La": -0.23}]}, "structure": {"cell": {"a": 5.764, "b": 9.436, "c": 7.588}, "sites": [["La", "8f", 0, 0.159, 0.4], ["Ni", "4a", 0, 0, 0], ["Rh", "8e", 0.25, 0.4023, 0.25]], "relaxed_in": "r²SCAN", "starting_structure": "a calculated one, made by putting other elements into a structure from the Materials Project or the Crystallography Open Database and relaxing it with the learned potential PET-OMat", "slab": {"atoms": 40, "thickness_A": 15.2, "surface_cell": {"a": 5.76, "b": 9.44, "gamma": 90.0}}}, "ground_state": {"method": "r²SCAN", "program": "dft", "energy_above_hull_meV_per_atom": 53, "magnetic_order": "none"}, "notes_on_the_results": {"notes": ["Relaxing moves Ni atoms by up to 1.2 Å, so the values are of a face that has rearranged, and may no longer end as it was cut.", "Another cut of this face gives 1.3 J/m², as the mean of its two sides.", "Another cut of this face gives 1.23 J/m²."]}, "run_times": {"this_property": ["The learned potential PET-OMat, first guess at the structure, which DFT may not use (10 atoms): 14 s on 4 vCPUs (AMD EPYC).", "The learned potential PET-OMat, screening and relaxations of candidate slabs, 4 runs (at most 112 atoms): from 42 s (1 face) to 3.5 min (13 faces) on 16 vCPUs (AMD EPYC), summing to 6.0 min.", "r²SCAN relaxation in a fixed cell, 6 runs (cell with vacuum): from 44 s (30 atoms, 35 k-points, 6 steps) to 8.2 min (60 atoms, 21 k-points, 10 steps) on 16 vCPUs, summing to 21 min.", "r²SCAN single point, 12 runs: from 19 s (10 atoms, 900 k-points) to 4.8 min (60 atoms, 40 k-points, cell with vacuum) on 16 vCPUs, summing to 21 min.", "Together these used 13 vCPU-hours.", "These runs were for 6 cuts of its faces together."]}}